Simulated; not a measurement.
{"formula": "C24H20Br2O6", "space_group": "P-1", "property": "band gap", "method": {"name": "HSE06, without phonons or spin–orbit coupling, but for the values that name the coupling", "program": "dft", "known_error": ""}, "notes": ["HSE06's band edges were sought on its k-mesh, at points where the ground state's bands lie at or near their edges, and where its own levels pointed to a narrower gap. So a place that symmetry doesn't fix is usually taken from those bands, and is only rough.", "Coordinates of k are in the reciprocal axes of the conventional cell."], "structure": {"cell": {"a": 6.475, "b": 8.034, "c": 10.135, "alpha": 75.75, "beta": 84.74, "gamma": 85}, "sites": [["C", "2i", 0.0142, 0.1679, 0.1115], ["C", "2i", 0.075, 0.639, 0.5867], ["C", "2i", 0.0854, 0.5346, 0.0246], ["C", "2i", 0.1214, 0.7106, 0.9825], ["C", "2i", 0.194, 0.2409, 0.1627], ["C", "2i", 0.22, 0.4271, 0.1155], ["C", "2i", 0.2299, 0.6868, 0.4607], ["C", "2i", 0.2506, 0.8566, 0.6222], ["C", "2i", 0.2855, 0.7759, 0.0289], ["C", "2i", 0.3713, 0.8097, 0.4995], ["C", "2i", 0.385, 0.4927, 0.1618], ["C", "2i", 0.4154, 0.6665, 0.118], ["H", "2i", 0.0804, 0.2979, 0.434], ["H", "2i", 0.0611, 0.5011, 0.6264], ["H", "2i", 0.1287, 0.9599, 0.5917], ["H", "2i", 0.1501, 0.7512, 0.3696], ["H", "2i", 0.3189, 0.573, 0.4399], ["H", "2i", 0.3085, 0.9119, -0.0061], ["H", "2i", 0.3458, 0.8908, 0.6933], ["H", "2i", 0.3994, 0.9214, 0.4161], ["H", "2i", 0.489, 0.406, 0.2292], ["H", "2i", 0.5209, 0.7438, 0.5295], ["O", "2i", 0.0102, 0.9852, 0.8503], ["O", "2i", 0.1548, 0.7011, 0.6917], ["O", "2i", 0.3099, 0.144, 0.2392], ["Br", "2i", 0.3588, 0.2408, 0.8247]], "relaxed_in": "r²SCAN+rVV10", "starting_structure": "a measured one from the Crystallography Open Database"}, "values": {"band_gap_eV": 2.58, "gap_type": "indirect", "valence_top_at": "zone-boundary point k = (0, 0.5, 0.5)", "conduction_bottom_at": "near k = (−0.34, 0.05, 0.27)", "least_direct_gap_eV": 2.71, "least_direct_gap_at": "zone-boundary point k = (0, 0, 0.5)", "band_gap_with_spin_orbit_eV": 2.58}, "ground_state": {"method": "r²SCAN+rVV10", "program": "dft", "energy_above_hull_meV_per_atom": 256, "band_gap_eV": 1.87, "magnetic_order": "none"}, "notes_on_the_results": {"notes": ["Spin–orbit coupling doesn't change the gap in r²SCAN on this structure, and so is taken not to change HSE06's."]}, "run_times": {"this_property": ["HSE06 single point with band energies (52 atoms, 18 k-points, bands at 9 k-points): 33 s on 32 vCPUs (Intel Xeon).", "r²SCAN single point, 2 runs (52 atoms): 7 s (18 k-points) and 29 s (90 k-points) on 16 vCPUs (Intel Xeon).", "r²SCAN single point with band energies, 3 runs (52 atoms, 18 k-points): from 17 s (bands at 52 k-points) to 24 s (bands at 45 k-points) on 16 vCPUs (Intel Xeon), summing to 62 s.", "r²SCAN+SOC single point with band energies (52 atoms, 18 k-points, with a search for the band edges over many further k-points): 46 s on 16 vCPUs (Intel Xeon).", "Together these used 56 vCPU-minutes.", "Of these, the runs added for a study of the band edges with spin–orbit coupling (methods run: r²SCAN, r²SCAN+SOC) used 38 vCPU-minutes.", "A calculation may also rest on runs that weren't added for it."]}}